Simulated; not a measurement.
{"formula": "Ca2CuAg", "space_group": "Amm2", "property": "optical response and colour of a metal", "method": {"name": "r²SCAN", "program": "dft", "known_error": "In our tests on 21 metals, its reflectance near 633 nm missed the measured one by 4 percentage points in the median, but by 19 to 28 in copper, TiN and AuAl₂, and in an earlier test by 38 in VN."}, "notes": ["The spectrum is that of independent particles, without local fields or spin–orbit coupling. The free electrons' damping isn't calculated, but taken as 0.1 eV. The transitions between bands are smeared by 0.1 eV, and their lifetimes, which would smooth peaks and dips, are left out.", "A reflectance is a flat surface's at normal incidence, and the colour is that of its mirror reflection in daylight. They and ε are means over polarisations. The film is free-standing and has that mean ε, and the sunlight is AM1.5G. The sphere is far smaller than the wavelength, and a value for a range is a mean over photon energy. The dip is the lowest clear local minimum from 390 to 750 nm, and its place is only rough.", "r²SCAN puts the filled d bands of Cu and Ag too high, so any transitions from them begin too low, in a true metal by some tenths of an eV.", "The lowest plasmon is taken as the first energy at which ε₁ rises through zero with an ε₂ under 2, or under 5 if that zero is sharp. The strongest peak of energy loss can lie far higher. Over 8 eV ε₁ often grazes zero, so the plasmon can be many eV wide, and another zero could have counted. Its energy hasn't been tested against measurement."], "structure": {"cell": {"a": 4.427, "b": 4.153, "c": 10.998}, "sites": [["Ca", "2a", 0, 0, 0], ["Ca", "2b", 0.5, 0, 0.2842], ["Cu", "2a", 0, 0, 0.7085], ["Ag", "2b", 0.5, 0, 0.5769]], "relaxed_in": "r²SCAN", "starting_structure": "a calculated one from the Materials Project"}, "values": {"unscreened_plasma_energy_of_free_electrons_eV": 4.99, "least_unscreened_plasma_energy_over_polarisations_eV": 4.25, "polarisation_of_plasmon_and_onset": "along a", "lowest_plasmon_eV": 8.72, "interband_onset_eV": null, "reflectance_percent": {"450 nm": 61, "550 nm": 71, "633 nm": 68, "650 nm": 66}, "permittivity_at_633_nm": {"ε1": -11, "ε2": 12}, "dip_in_reflectance": {"wavelength_nm": 720, "reflectance_percent": 64}, "interband_ε2": {"0.5 eV": 35, "0.75 eV": 44, "1 eV": 25, "1.25 eV": 15, "1.5 eV": 12, "2 eV": 11, "3 eV": 3.8, "5 eV": 2.3}, "plasmonic_quality_−ε1/ε2_at_633_nm": 0.87, "colour_CIELAB": {"L*": 87, "a*": -3, "b*": 7, "C*": 8}, "sunlight_absorbed_by_an_opaque_piece_percent": 30, "daylight_through_a_10_nm_film_percent": 42, "width_of_hyperbolic_range_eV": 0.0, "absorption_of_a_small_sphere_in_water_um2_per_um3": {"400 to 700 nm": 40, "700 to 1350 nm": 6.1}, "mean_interband_ε2_from_800_to_2500_nm": 26}, "ground_state": {"method": "r²SCAN", "program": "dft", "energy_above_hull_meV_per_atom": 20, "magnetic_order": "none"}, "notes_on_the_results": {"notes": ["The free electrons' plasma energy is 4.99 eV (6.1 along a, 4.5 along b and 4.3 along c). The plasmon is given for light polarised along a, where the crystal conducts best. That polarisation's ε₁ first rises through zero at 5.57 eV, but with an ε₂ of 2.0 that is too damped to count as a plasmon. With such a loss a zero counts only if its width is under a fifth of its energy, and this one's width is 4.03 eV. The lowest zero that is sharp, or has little loss, is the plasmon at 8.72 eV.", "Up to 8 eV, the mean ε₂ of the transitions between bands has a local peak of 3.1 at 6.3 eV. For light polarised along a, the ε₂ of the transitions between bands is already over 1 at 0.3 eV, the lowest energy that is looked at, so no onset is given. A clear window, in which it stays under 1 just above the plasmon, is looked for only where the plasmon lies under 5 eV.", "At 633 nm, by axis, ε is −12 + 10i along a, −8.0 + 11i along b and −12 + 15i along c. Depending on the polarisation, it reflects 73% along a, 62% along b and 68% along c, a contrast of 10 points by the unrounded values.", "Between 0.5 and 5 eV, a small sphere of it in water absorbs with its most prominent peak at 3.61 eV, where its cross-section for each volume is 98 μm² per μm³ and ε is −2.7 + 2.8i for the polarisation that absorbs most. The sphere's plasmon needs ε₁ near −3.5 and a small ε₂.", "From 5.82 eV to 6.38 eV, ε₁ is negative for one polarisation and positive for another, and that is the widest of several such stretches. But to count as hyperbolic it has to be larger in size than ε₂ in both, and no such range is 0.05 eV wide. Within that stretch it comes nearest at 6.12 eV, where ε is 0.14 + 2.4i along a, 1.1 + 3.5i along b and −0.46 + 2.6i along c."]}, "run_times": {"this_property": ["r²SCAN single point with independent-particle optics (4 atoms, 576 k-points, 69 bands, k·p interpolation between the k-points): 86 s on 4 vCPUs (AMD EPYC)."]}}